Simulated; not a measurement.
{"material": "amorphous SiO₂/largely crystalline HfO₂ with an oxide layer of 50% Ba and 50% In, at 3.6×10¹⁴ cations/cm²", "family": "thinner and thicker dipole layers between amorphous silica and largely crystalline hafnia", "design": {"dopant": "Ba", "codopant": "In", "share": 50, "cations": 4}, "added_cations_1e14_per_cm2": {"Ba": 1.81, "In": 1.81}, "method": "Learned potentials made this structure. NEP89 quenched the two films, and PET-MAD relaxed them, and then, with every mass set to 25 u, melted the middle of the stack at 5000 K, held it at 3200 K for 4.5 ps, cooled it to 1400 K in 9 ps and then to 100 K, and relaxed it. r²SCAN at 500 eV (PAW, Γ point, dipole correction) then relaxed it for up to 12 steps, towards 0.12 eV/Å. Atoms tagged 0 stayed where the potentials put them, and those tagged 2 moved as one body. The undoped stacks' and crystalline oxides' values were calculated beforehand in the DFT code, with the same PAW files. A threshold shift is the vacuum step of a blank, which is the same stack with a layer of HfO₂, less this stack's. The blank's layer has as many cations as this one. What HSE06 adds to the blank is taken from a blank with eight. No cell was tested for whether bonds still join the silica to the hafnia.", "check_against_measurements": "At this dose the method failed its check. With La, Al and Y, mean shifts from the blank were 0.165 V off, where predicting no shift gives 0.166, though the three came out in the measured order. From the stack with no layer, which wasn't the check's zero, they were 0.05 V off. The measured values were interpolated or scaled from other doses, and the other elements and quantities are unchecked at this one. No measured shift was compared for Ba. No measured shift was compared for In.", "limits": "There is no silicon channel, gate metal or fixed charge, and the layer was put at the interface by hand. The potentials have no explicit long-range electrostatics. PET-MAD's energies favour large dipoles more than r²SCAN's do, so it probably exaggerates differences between layers. The slab's free faces can set its gap. The melt's height is fixed by an assumed volume for each oxide, which the added thickness mostly repeats.", "note": "This is one small glass. Its step scatters from glass to glass by 0.6 to 1.2 V, depending on the layer, so only the mean of many is a prediction. A state's shares are as the DFT code divides it among the atoms, and another division would give other shares.", "zero_of_the_shifts": "The blank only adds HfO₂ to HfO₂, which should shift nothing, yet its vacuum step lies 0.21 ± 0.05 V from that of the stack with no layer, for an unknown cause. So the zero of these shifts is unsure by about that much, and those from the blank were mostly more negative than the measured ones.", "threshold_shift_of_all_cells_V": {"mean": -0.468, "standard_error": 0.082, "cells": 128, "mean_from_the_stack_with_no_layer": -0.255}, "r2SCAN": {"vacuum_step_hafnia_less_silica_eV": -2.513, "slab_gap_eV": 1.869, "highest_filled_state_shares": {"Si": 0.06, "O": 0.94, "Hf": 0.0, "Ba": 0.0, "In": 0.0}, "lowest_empty_state_shares": {"Si": 0.02, "O": 0.57, "Hf": 0.08, "Ba": 0.01, "In": 0.32}, "threshold_shift_V": 0.981, "largest_force_left_eV_per_angstrom": 0.294, "dopants": {"Ba": {"effective_coordination_number": 5.46, "oxygen_bond_angstrom": 2.718, "share_of_its_oxygens_on_Si": 0.58, "share_of_its_oxygens_on_Hf": 0.5}, "In": {"effective_coordination_number": 3.94, "oxygen_bond_angstrom": 2.056, "share_of_its_oxygens_on_Si": 0.29, "share_of_its_oxygens_on_Hf": 0.71}}, "Si_O_Si_bridges": 45, "oxygens_on_one_Si": 6, "O_O_bonds": 0}, "structure_from_the_learned_potentials": {"cell_angstrom": [10.5, 10.5, 28.0], "elements": "Si O O Si O O O O O O O O O O Si O O O O Si O Si O Si O O O Si O O Si O Si Si O O O O O Si O O Si Si Si Si Si O O O O O O Si Si O O O Si Si Si Si O O O O O O Si Si O O O O Hf O O Hf Hf O O Hf O O O O O Hf Hf O O Hf Hf O O Hf O O O O O Hf O O O Hf Hf Hf O O Hf O O O Hf O O O O O O O O Hf O Hf Hf Hf Hf O O O O O O O O Hf Hf Hf Hf O O O O Ba Ba O O In O O In", "tags": "100111110011010010000000101011011001100100010100000110010011110011111001221221222221111112221121211121212221121212221122112211212111221212221111111111111", "positions_angstrom": [[5.293, 5.125, 9.897], [6.033, 1.217, 6.363], [3.886, 8.082, 8.679], [3.888, 6.036, 11.554], [1.503, 0.964, 12.565], [2.564, 6.937, 11.772], [10.461, 0.704, 9.499], [6.42, 4.064, 10.41], [4.447, 2.524, 8.09], [1.002, 2.716, 5.326], [3.555, 2.468, 12.83], [7.849, 2.124, 11.457], [8.086, 0.843, 8.049], [1.403, 7.985, 9.798], [3.244, 1.565, 8.619], [6.092, 9.52, 7.895], [0.707, 4.415, 12.383], [9.304, 9.105, 8.098], [6.905, 5.936, 6.092], [1.547, 9.244, 5.93], [5.449, 5.414, 8.342], [9.769, 4.477, 8.559], [0.288, 3.91, 7.459], [2.596, 6.413, 6.053], [5.372, 9.405, 10.377], [10.462, 9.365, 5.651], [8.214, 10.114, 10.316], [6.982, 0.121, 7.065], [4.463, 5.764, 13.04], [3.8, 4.729, 10.537], [2.14, 1.703, 5.941], [8.705, 4.616, 11.556], [5.445, 6.924, 13.697], [4.805, 9.402, 8.866], [7.857, 9.764, 5.997], [8.756, 3.382, 9.235], [0.846, 8.976, 12.347], [8.753, 5.523, 7.869], [1.642, 5.239, 5.455], [2.969, 1.326, 11.854], [5.622, 3.816, 6.19], [9.032, 7.354, 6.034], [8.516, 5.862, 6.305], [8.076, 0.497, 11.634], [4.952, 2.414, 6.539], [0.408, 10.392, 13.1], [9.152, 8.893, 6.463], [4.192, 6.049, 6.034], [2.104, 0.169, 5.389], [2.278, 7.878, 5.348], [9.487, 4.816, 5.444], [2.953, 1.718, 10.254], [10.362, 6.788, 11.68], [5.515, 5.344, 6.706], [2.284, 7.912, 8.43], [3.94, 0.02, 12.154], [2.138, 6.531, 7.608], [2.01, 1.713, 7.577], [9.169, 0.0, 8.983], [1.189, 7.725, 11.371], [10.255, 5.174, 11.358], [7.931, 3.507, 10.598], [3.814, 0.082, 8.457], [1.738, 9.137, 7.534], [0.142, 5.052, 9.796], [9.352, 0.237, 12.625], [5.256, 6.551, 10.732], [6.713, 10.456, 12.405], [5.313, 9.678, 11.957], [0.465, 4.179, 5.869], [3.65, 2.209, 5.592], [6.961, 6.414, 13.684], [7.409, 10.143, 22.607], [2.161, 3.132, 22.625], [7.75, 8.401, 18.423], [2.162, 10.136, 22.612], [4.605, 6.629, 22.674], [2.312, 8.573, 18.604], [6.034, 3.132, 21.133], [9.849, 3.136, 22.671], [7.409, 3.139, 22.601], [0.789, 10.137, 21.141], [9.85, 6.639, 22.664], [0.55, 4.906, 17.258], [10.391, 6.496, 15.076], [8.869, 10.101, 18.595], [3.928, 8.315, 17.473], [5.108, 3.056, 17.288], [7.59, 4.883, 18.583], [2.161, 6.639, 22.623], [4.605, 3.127, 22.668], [0.791, 3.138, 21.15], [2.112, 4.769, 18.551], [6.277, 1.352, 17.139], [10.174, 4.887, 20.855], [5.029, 10.122, 17.505], [2.197, 8.384, 20.661], [1.017, 10.152, 18.945], [6.341, 10.123, 19.036], [1.006, 3.013, 18.981], [7.446, 8.386, 20.656], [10.432, 6.858, 17.019], [10.172, 8.388, 20.849], [1.281, 6.721, 18.948], [2.2, 4.889, 20.668], [8.704, 8.387, 22.238], [3.453, 1.379, 22.246], [7.801, 1.386, 18.464], [3.584, 10.291, 18.905], [7.447, 4.894, 20.652], [2.356, 1.393, 18.486], [4.604, 10.129, 22.671], [8.821, 6.512, 18.307], [9.85, 10.137, 22.664], [8.7, 1.387, 22.235], [7.444, 1.388, 20.649], [1.146, 8.485, 16.969], [9.075, 8.438, 16.669], [10.173, 1.39, 20.851], [4.918, 1.38, 20.85], [1.511, 3.298, 15.436], [6.294, 6.685, 18.962], [4.923, 4.883, 20.858], [3.453, 8.379, 22.247], [6.342, 3.149, 19.027], [5.161, 6.711, 17.095], [8.701, 4.887, 22.238], [10.285, 10.156, 16.905], [6.035, 10.133, 21.138], [4.874, 3.351, 15.37], [5.268, 8.365, 12.914], [4.912, 7.028, 15.201], [2.197, 1.392, 20.661], [4.921, 8.381, 20.856], [1.071, 1.27, 16.951], [7.411, 6.638, 22.617], [9.289, 3.676, 15.281], [0.792, 6.638, 21.146], [6.04, 6.633, 21.144], [3.456, 4.88, 22.251], [10.306, 2.938, 16.827], [0.207, 10.156, 14.699], [9.029, 1.276, 16.771], [6.382, 8.57, 16.985], [6.34, 4.857, 17.008], [8.775, 8.112, 13.876], [6.992, 3.863, 14.021], [8.803, 3.283, 18.299], [3.765, 1.19, 16.715], [0.405, 4.649, 14.354], [3.488, 3.118, 18.485], [3.642, 5.558, 17.603], [3.18, 2.332, 14.828]]}, "structure_after_r2SCAN": {"cell_angstrom": [10.5, 10.5, 28.0], "elements": "Si O O Si O O O O O O O O O O Si O O O O Si O Si O Si O O O Si O O Si O Si Si O O O O O Si O O Si Si Si Si Si O O O O O O Si Si O O O Si Si Si Si O O O O O O Si Si O O O O Hf O O Hf Hf O O Hf O O O O O Hf Hf O O Hf Hf O O Hf O O O O O Hf O O O Hf Hf Hf O O Hf O O O Hf O O O O O O O O Hf O Hf Hf Hf Hf O O O O O O O O Hf Hf Hf Hf O O O O Ba Ba O O In O O In", "tags": "100111110011010010000000101011011001100100010100000110010011110011111001221221222221111112221121211121212221121212221122112211212111221212221111111111111", "positions_angstrom": [[5.322, 5.18, 9.905], [6.033, 1.217, 6.363], [3.886, 8.082, 8.679], [3.924, 6.106, 11.55], [1.503, 1.107, 12.319], [2.594, 7.006, 11.792], [10.35, 0.678, 9.67], [6.487, 4.173, 10.435], [4.447, 2.524, 8.09], [1.002, 2.716, 5.326], [3.622, 2.58, 12.769], [7.842, 2.156, 11.414], [8.086, 0.843, 8.049], [1.388, 7.959, 9.773], [3.244, 1.565, 8.619], [6.092, 9.52, 7.895], [0.899, 4.437, 12.299], [9.304, 9.105, 8.098], [6.905, 5.936, 6.092], [1.547, 9.244, 5.93], [5.449, 5.414, 8.342], [9.769, 4.477, 8.559], [0.288, 3.91, 7.459], [2.596, 6.413, 6.053], [5.338, 9.469, 10.376], [10.462, 9.365, 5.651], [8.106, 10.072, 10.287], [6.982, 0.121, 7.065], [4.496, 5.886, 13.053], [3.838, 4.782, 10.564], [2.14, 1.703, 5.941], [8.838, 4.566, 11.548], [5.655, 6.971, 13.515], [4.805, 9.402, 8.866], [7.857, 9.764, 5.997], [8.777, 3.37, 9.217], [0.825, 9.062, 12.212], [8.753, 5.523, 7.869], [1.642, 5.239, 5.455], [3.031, 1.434, 11.808], [5.622, 3.816, 6.19], [9.032, 7.354, 6.034], [8.516, 5.862, 6.305], [8.051, 0.529, 11.552], [4.952, 2.414, 6.539], [0.441, 10.538, 12.827], [9.152, 8.893, 6.463], [4.192, 6.049, 6.034], [2.104, 0.169, 5.389], [2.278, 7.878, 5.348], [9.487, 4.816, 5.444], [3.015, 1.794, 10.223], [10.424, 6.775, 11.705], [5.515, 5.344, 6.706], [2.284, 7.912, 8.43], [3.956, 0.108, 12.19], [2.138, 6.531, 7.608], [2.01, 1.713, 7.577], [9.138, -0.02, 9.01], [1.21, 7.749, 11.341], [10.367, 5.161, 11.33], [7.966, 3.538, 10.574], [3.814, 0.082, 8.457], [1.738, 9.137, 7.534], [0.169, 5.09, 9.755], [9.319, 0.281, 12.572], [5.281, 6.621, 10.72], [6.7, 10.562, 12.389], [5.321, 9.767, 11.941], [0.465, 4.179, 5.869], [3.65, 2.209, 5.592], [7.156, 6.451, 13.337], [8.127, 10.546, 22.393], [2.879, 3.535, 22.411], [8.382, 8.808, 18.202], [2.88, 10.54, 22.398], [5.323, 7.032, 22.46], [2.905, 8.985, 18.394], [6.752, 3.536, 20.919], [10.567, 3.539, 22.457], [8.127, 3.543, 22.387], [1.507, 10.541, 20.927], [10.568, 7.043, 22.45], [1.188, 5.321, 17.099], [11.035, 6.878, 14.876], [9.48, 10.516, 18.273], [4.522, 8.616, 17.323], [5.709, 3.765, 17.142], [8.33, 5.302, 18.384], [2.879, 7.043, 22.409], [5.323, 3.53, 22.454], [1.509, 3.542, 20.936], [2.771, 5.1, 18.329], [6.705, 1.826, 17.014], [10.892, 5.29, 20.641], [5.602, 10.511, 17.284], [2.916, 8.788, 20.447], [1.704, 10.563, 18.854], [7.008, 10.507, 18.804], [1.665, 3.394, 18.759], [8.164, 8.79, 20.442], [11.077, 7.269, 16.802], [10.89, 8.792, 20.635], [2.021, 7.101, 18.705], [2.918, 5.293, 20.454], [9.422, 8.791, 22.024], [4.171, 1.783, 22.032], [8.338, 1.786, 18.203], [4.251, 10.66, 18.732], [8.165, 5.298, 20.438], [2.927, 1.679, 18.23], [5.322, 10.533, 22.457], [9.527, 6.927, 18.168], [10.568, 10.541, 22.45], [9.418, 1.79, 22.021], [8.162, 1.791, 20.435], [1.666, 8.977, 16.795], [9.599, 8.73, 16.433], [10.891, 1.794, 20.637], [5.636, 1.784, 20.636], [2.164, 3.711, 15.383], [6.991, 7.081, 18.766], [5.641, 5.287, 20.644], [4.171, 8.782, 22.033], [6.996, 3.629, 18.823], [5.822, 7.121, 16.943], [9.419, 5.29, 22.024], [10.698, 10.544, 16.462], [6.753, 10.536, 20.924], [5.389, 3.585, 15.235], [5.326, 8.427, 12.844], [5.407, 7.167, 15.088], [2.915, 1.795, 20.447], [5.639, 8.784, 20.642], [1.525, 1.577, 16.747], [8.129, 7.042, 22.403], [9.924, 4.156, 15.162], [1.51, 7.041, 20.932], [6.758, 7.037, 20.93], [4.174, 5.284, 22.037], [10.904, 3.335, 16.656], [0.404, 10.397, 14.461], [9.484, 1.73, 16.467], [6.974, 8.945, 16.75], [7.111, 5.318, 16.757], [8.974, 8.159, 13.774], [7.631, 3.97, 14.015], [9.454, 3.655, 18.147], [4.128, 1.174, 16.391], [1.103, 5.022, 14.2], [4.08, 3.369, 18.201], [4.51, 5.69, 17.5], [3.699, 2.485, 14.771]]}, "run_times": ["melt and quench of 2 cells with the learned potential PET-MAD, 64 runs (153 atoms): 2,117 to 4,718 s each on 4 vCPUs (AMD EPYC, Intel Xeon).", "r²SCAN relaxation, 128 runs (153 atoms): 93 to 873 s each on 16 vCPUs (AMD EPYC, Intel Xeon).", "HSE06 single point, 4 runs (153 atoms): 339 to 853 s each on 16 vCPUs (AMD EPYC, Intel Xeon)."]}